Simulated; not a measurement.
{"formula": "Li4Mn3NbS8", "space_group": "R-3m", "property": "band gap", "method": {"name": "HSE06, without phonons or spin–orbit coupling", "program": "dft", "known_error": "In our tests HSE06 and r²SCAN disagreed on which magnets are half-metals, as on Co₂MnSi and Co₂FeSi, and we have no test of one spin's gap against measurement."}, "notes": ["HSE06 exaggerates a metal's splitting of the spins, and can make a half-metal of one that really has no such gap, or no moments.", "The calculation keeps the crystal's symmetry, so it could miss a gap that needs orbitals or charges to order, or atoms to pair.", "Spin–orbit coupling, which is left out, can open a gap in a partly filled 4d or 5d shell.", "The remaining notes are on the crystal's structure and ground state.", "Without a U, r²SCAN can turn an insulating sulfide or selenide with moments into a metal, as r²SCAN did GaV₄S₈ in our tests, though most such metals had no gap in HSE06 either.", "r²SCAN can give a metal moments that are too large, or that the real one lacks, and can choose the wrong order."], "caution": "The crystal's structure or ground state is in some doubt; see the notes after the results.", "values": {"band_gap_eV": 0.0, "gap_of_one_spin_eV": 1.77}, "structure": {"cell": {"a": 7.226, "c": 17.925}, "sites": [["Li", "3a", 0, 0, 0], ["Li", "9e", 0.5, 0, 0], ["Mn", "9d", 0.5, 0, 0.5], ["Nb", "3b", 0, 0, 0.5], ["S", "6c", 0, 0, 0.2398], ["S", "18h", 0.1622, 0.8378, 0.5795]], "relaxed_in": "r²SCAN", "starting_structure": "a calculated one from the Alexandria database"}, "ground_state": {"method": "r²SCAN", "program": "dft", "energy_above_hull_meV_per_atom": 35, "band_gap_eV": 0.0, "magnetic_order": "ferromagnetic", "kind_of_order_is_decided_in_this_method": false}, "notes_on_the_results": {"notes": ["It is a half-metal in HSE06: the minority spin has a gap of 1.77 eV, with the Fermi level about 0.9 eV above the gap's lower edge.", "In r²SCAN it is a half-metal too.", "The remaining notes are on the crystal's structure and ground state.", "The magnetic order is undecided, since the lowest states are too close to rank with confidence.", "The Nb ions lie on a symmetry axis and, by a rough count from the net moment, may have their d level partly filled, and no run started from a Jahn–Teller distortion that alternates from ion to ion. So r²SCAN could have missed a gap that needs such a distortion, or an order of the orbitals or charges."]}, "run_times": {"this_property": ["HSE06 single point with band energies (16 atoms, 4×4×4 k-mesh, bands at 2 k-points, spin-polarised): 92 s on 16 vCPUs (Intel Xeon).", "HSE06 single point with band energies (16 atoms, 4×4×4 k-mesh, bands at 2 k-points, spin-polarised): 73 s on 32 vCPUs (Intel Xeon).", "PBEsol+U single point, 3 runs (16 atoms, 2×2×2 k-mesh, spin-polarised): 62 s to 1.8 min each on 4 vCPUs (Intel Xeon), summing to 4.4 min.", "PBEsol+U search for the lowest filling of the orbitals (16 atoms, 2×2×2 k-mesh, spin-polarised, light settings): 4.0 min on 4 vCPUs (Intel Xeon).", "PBEsol+U single point, 2 runs (16 atoms, 2×2×2 k-mesh, spin-polarised): 9 to 31 s each on 4 vCPUs (Intel Xeon).", "Together these used 1.7 vCPU-hours."]}}